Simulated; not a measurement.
{"formula": "BaUSi2O8", "space_group": "Cmcm", "property": "dielectric response", "method": {"name": "r²SCAN perturbation theory, at 0 K", "program": "dft", "known_error": "In our tests against measurements, in r²SCAN, electronic permittivities under 5, in transition metals' compounds, were typically 10% off (4 crystals), but no tested crystal had Pa or a heavier actinide."}, "notes": ["The indices and the reflectance, at normal incidence, hold well below the gap and above the vibrations, and the polarisability is by Clausius and Mossotti's relation. A single permittivity is a mean over directions, and the single index and the reflectance follow from the mean electronic permittivity. The principal indices are listed lowest first, and the birefringence is their spread.", "Tensors have x along a and y in the plane of a and b, and a Born tensor is that of the atom at its site's listed position, with a row for each direction of the field. An element's sites are numbered in the structure's order.", "The listed frequencies are harmonic, at Γ and transverse, with each degenerate set given once, and a negative one is imaginary. Stability away from Γ wasn't calculated.", "The values leave out spin–orbit coupling.", "The remaining notes are on the crystal's structure and ground state.", "Where empty 5f levels set the gap, that in r²SCAN can be far narrower than a hybrid functional's, and we haven't tested it against measurement.", "With spin–orbit coupling a gap in r²SCAN is usually too narrow, so it needn't be nearer the real one than the gap without."], "values": {"static_permittivity": null, "electronic_permittivity": 3.09, "ionic_permittivity": null, "refractive_index": 1.76, "principal_refractive_indices": [1.738, 1.756, 1.783], "birefringence": 0.046, "reflectance_below_the_gap": 0.076, "electronic_polarisability_Å3_per_formula_unit": 17.6, "static_permittivity_tensor": null, "electronic_permittivity_tensor": [[3.18, 0, 0], [0, 3.02, 0], [0, 0, 3.08]], "born_charges_e": [{"site": "Ba", "mean": 2.75, "tensor": [[2.73, 0, 0], [0, 2.67, 0], [0, 0, 2.83]]}, {"site": "U", "mean": 4.98, "tensor": [[4.91, 0, 0], [0, 5.33, 0], [0, 0, 4.7]]}, {"site": "Si", "mean": 3.72, "tensor": [[3.85, 0, 0], [0, 3.58, 0.01], [0, -0.52, 3.73]]}, {"site": "O1", "mean": -1.87, "tensor": [[-1.23, 0, 0], [0, -3.19, 0.23], [0, 0.05, -1.2]]}, {"site": "O2", "mean": -1.37, "tensor": [[-0.68, 0, 0], [0, -2.77, 0], [0, 0, -0.67]]}, {"site": "O3", "mean": -1.52, "tensor": [[-1.11, 0, 0], [0, -2.68, 0], [0, 0, -0.76]]}, {"site": "O4", "mean": -2.16, "tensor": [[-1.46, 0, 0], [0, -1.39, 0], [0, 0, -3.62]]}, {"site": "O5", "mean": -2.06, "tensor": [[-2.72, -0.24, -0.96], [-0.2, -1.28, 0], [-0.81, -0.08, -2.18]]}], "infrared_active_frequencies_cm-1": [24, 32, 60, 82, 85, 102, 103, 164, 172, 179, 194, 204, 273, 278, 296, 364, 369, 411, 427, 466, 500, 506, 663, 792, 843, 893, 917, 993, 1124, 1196, 1208], "permittivity_that_each_adds": null, "other_optical_frequencies_cm-1": [-58, 48, 50, 58, 67, 70, 79, 86, 91, 120, 163, 168, 209, 248, 265, 279, 299, 319, 325, 343, 349, 350, 378, 417, 451, 464, 494, 609, 675, 741, 786, 865, 906, 906, 917, 933, 1016, 1177], "highest_polar_longitudinal_frequency_cm-1": 1258}, "structure": {"cell": {"a": 5.693, "b": 16.42, "c": 7.656}, "sites": [["Ba", "4c", 0, 0.2901, 0.25], ["U", "4c", 0, 0.6216, 0.25], ["Si", "8f", 0, 0.0957, 0.5409], ["O", "4a", 0, 0, 0], ["O", "4c", 0, 0.5115, 0.25], ["O", "4c", 0, 0.733, 0.25], ["O", "4c", 0, 0.8935, 0.25], ["O", "16h", 0.2307, 0.1405, 0.0365]], "relaxed_in": "r²SCAN", "starting_structure": "a calculated one from the Materials Project"}, "ground_state": {"method": "r²SCAN", "program": "dft", "energy_above_hull_meV_per_atom": 6, "magnetic_order": "none"}, "notes_on_the_results": {"notes": ["The static permittivity is too unsure to count as a result. A vibration at Γ is imaginary, at 58i cm⁻¹, so in r²SCAN the crystal would distort, unless zero-point motion or heat holds it. The ions' response holds only at a minimum. Moving the atoms along the vibration at 58i cm⁻¹ would lower the space group to P2_1/m. As calculated, the static permittivity would be 16.4 along a, 8.76 along b and 23.0 along c, with a mean of 16.1.", "The lowest optical vibration's kinetic energy is 74% O and 26% Ba, and the highest one's 81% O and 19% Si.", "By site, the lowest vibration's kinetic energy is 40% O5, 27% O4 and 26% Ba.", "The structure's symmetry forbids piezoelectricity."]}, "run_times": {"this_property": ["r²SCAN DFPT Γ-point phonons, permittivity and Born charges with their ground state (24 atoms, 48 k-points, 48-point k-mesh for the field's response in a reduced basis): 14 min on 16 vCPUs (AMD EPYC)."]}}